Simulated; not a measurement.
{"formula": "SrPdBi", "space_group": "Pnma", "property": "orbital make-up of the electronic states", "method": {"name": "r²SCAN+rVV10, with Löwdin's projections of the states", "program": "our DFT code", "known_error": "In our tests on 61 crystals, our DFT code and VASP agreed within 0.05 eV on a centre and 1 point on a share nine times in ten, but another choice of orbitals often changes a share by 10 to 60% of itself, and typically moves a centre by 0.1 eV, or by 0.3 for an early metal's d and 0.7 for a metal's p."}, "notes": ["Our DFT code projects the states on free atoms' orbitals, made orthogonal by Löwdin's method, and our own script averages over energy, so counts and shares are approximate.", "A shell's centre is the mean energy of the middle 80% of its filled states, over all its element's atoms, and its marks are the means around their 10% and 90% points. Its count includes its share of the bonds, so a formally empty shell has one too.", "Energies are from the Fermi level, and states are counted down to −12 eV, or −17 for Bi 6s and Bi 6p. A shell may have gaps between its marks, so its centre is a mean and needn't be a level. Weight in a distant band can pull a mark far out, and the centre too.", "Densities of states are of both spins, and are converged to about 5%, except beside narrow peaks and in dips. Those at the Fermi level are averaged over about 0.1 eV, so beside a steep edge they take in its tail.", "The rest of the states lies in shells that aren't named, such as most elements' outer s, or in no orbital, as between the atoms. Most metals' empty p shells aren't projected on, so their neighbours' counts and shares take in part of that weight.", "The empty d shell of Sr is projected on for the shares, and not for the counts.", "The d shell of Sr is wide enough to take in part of the neighbours' states, so its weight at the Fermi level can be too high.", "These states are calculated without spin–orbit coupling, which would split Bi 6p."], "caution": "The crystal's structure or ground state is in some doubt; see the notes after the results.", "structure": {"cell": {"a": 7.855, "b": 4.838, "c": 8.201}, "sites": [["Sr", "4c", 0.0098, 0.25, 0.1997], ["Pd", "4c", 0.3126, 0.25, 0.9181], ["Bi", "4c", 0.19, 0.25, 0.5915]], "relaxed_in": "r²SCAN+rVV10", "starting_structure": "a calculated one from the Open Quantum Materials Database"}, "values": {"filled_shells": {"Pd 4d": {"electrons_per_atom": 9.5, "centre_eV": -2.65, "lower_mark_eV": -3.7, "upper_mark_eV": -1.4}, "Bi 6s": {"electrons_per_atom": 1.8, "centre_eV": -10.98, "lower_mark_eV": -11.3, "upper_mark_eV": -7.4}, "Bi 6p": {"electrons_per_atom": 4.0, "centre_eV": -2.48, "lower_mark_eV": -4.2, "upper_mark_eV": -0.4}}, "states_at_the_fermi_level_per_eV_per_atom": 0.56, "mean_states_per_eV_per_atom_in_ranges_from_the_fermi_level": {"−1.5 to 0 eV": 0.67, "−0.3 to 0 eV": 0.59, "0 to 0.3 eV": 0.44, "0 to 1.5 eV": 0.22}, "shares_at_the_fermi_level_percent": {"Bi 6p": 43, "Pd 4d": 25, "Sr 4d": 24, "Bi 6s": 2, "the rest": 6}, "states_at_the_fermi_level_per_eV_per_atom_of_its_element": {"Sr 4d": 0.4, "Pd 4d": 0.42, "Bi 6s": 0.035, "Bi 6p": 0.72}}, "ground_state": {"method": "r²SCAN+rVV10", "program": "our DFT code", "energy_above_hull_meV_per_atom": 0, "magnetic_order": "none"}, "notes_on_the_results": {"notes": ["Within 1.5 eV of the Fermi level the density of states, per eV and atom and averaged over about 0.1 eV, is highest (0.91) at −1.05 eV. It stays above half of that from −2.78 to +0.13 eV, which reaches beyond those 1.5 eV. Within 1.5 eV of the Fermi level it is lowest (0.023) at +1.45 eV.", "The remaining notes are on the crystal's structure and ground state.", "Learned potentials relaxed some other structures of this formula and put them higher, and DFT didn't calculate them, so one may still be lower."]}, "run_times": {"this_property": ["Our DFT code, r²SCAN+rVV10 single point with density of states, 2 runs (12 atoms, 200 k-points, 1,008-point k-mesh for the density of states): 42 to 47 s each on 16 vCPUs (AMD EPYC).", "Of these, the runs added for the analysis of the shells (methods run: r²SCAN+rVV10) used 11 vCPU-minutes.", "Of these, the runs added for the analysis of the Fermi level (methods run: r²SCAN+rVV10) used 13 vCPU-minutes.", "A calculation may also rest on runs that weren't added for it."]}}